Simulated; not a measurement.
{"film": "amorphous InGaZnO₄ of low density (5.53 g/cm³)", "defect": "one added H", "method": "Plane-wave PAW DFT in VASP 6.6.1, with the potentials In_d, Ga_d_GW, Zn, O and H, at 450 eV, in a periodic amorphous cell of about 72 metal atoms, made self-consistent at the one k-point (¼, ¼, ¼). Each run begins with a rough one in PBEsol, which in a charged cell gives a BRMIX warning, as it starts from neutral atoms. Every run is a single point at a structure that r²SCAN relaxed in our DFT code, in a cell that a learned potential had quenched. A defect's structure is a minimum from a search about one site. It needn't be the lowest there, nor its charge the stable one. The cell has one defect for about 100 O, and a uniform background cancels any charge. Its O are matched to the perfect film's by the least movement, which also names any vacant site, and a distance from the defect is from the nearest of that site and its H. The O K edge is the absorption of X-rays by one O's 1s electron, in the dipole approximation, as the mean of three polarisations. The cell is made self-consistent, without spin, with a whole 1s electron or half of one taken from that O and from the cell, in the meta-GGA r²SCAN or LAK. With that density held, the empty levels are found at four special k-points. A line's energy is its level, plus the cost in total energy of the whole hole in the same functional, plus one constant for each method, which puts crystalline ZnO's highest peak at 537.6 eV, the median of seven published spectra, which span 1.1 eV. Lines are Gaussians, 1 eV wide at half height, and there are no vibrations or excitations of a second electron. Everything is for 528 to 548 eV. The edge is where the cross-section first reaches 0.25 Mb, the mean energy is weighted by it, and a peak is a maximum that stands out by 3% of the highest. An initial-state shift is the depth of r²SCAN's 1s level with no hole, less the mean in the perfect cell. For that, the levels of the half of the atoms that lie furthest from the defect are aligned with the perfect cell's. The O is the hydroxyl's, or at a vacancy the one within 4 Å whose level the vacancy changes most, up or down. It's compared with the O at the same site of the perfect film. A film's spectrum would be the mean over all its O. The initial-state shifts aren't corrected for the charged defect's periodic images or background. In, Ga and Zn count as bonded to O within 2.65, 2.35 and 2.5 Å, and to H within 2.45, 2.2 and 2.25, and H to O within 1.3.", "film's_making": "The film is modelled by 8 cubic, periodic and stoichiometric cells of 168 atoms, with no surface and no hydrogen of their own. A learned potential cooled each from a melt, at 10 K/ps from 1,900 to 700 K, in a swollen box that it then released, which left it less dense, with wider voids. r²SCAN relaxed the cells to zero pressure, though a cube keeps a shear stress of about 1 GPa, and aged them: it put a vacancy (neutral, and +2) or a proton at each O, or a hydride beside each metal atom, relaxed, undid that and relaxed again, and kept any form that was over 0.04 eV lower with no O–O or metal–metal bond. A wider search can still find lower ones. A sputtered or ALD film isn't made so, and its structure may differ.", "known_errors": "At three sites in r²SCAN with a whole hole, a 3×3×3 mesh in place of the four k-points changed the cross-section by 1% on average, and moved the edge and peaks by at most 0.1 eV, though a faint peak can come or go. No larger cell was tried, and no second code has repeated a spectrum.", "lab_check": "Six measured peaks of crystalline β-Ga₂O₃, In₂O₃ and Mg(OH)₂ were compared with our nearest ones. On the scale that we had fixed beforehand, from the highest peaks of ZnO and MgO, r²SCAN's with a whole hole were 1.0 eV off on average, or 30% of the peaks' spacing, which misses our bar of 15%. That matched different peaks of MgO, so after seeing the spectra we set the scale here on ZnO alone. On it the miss is 0.5 eV (15%) with a whole hole in either functional, which is no fresh test. Half a hole does as well on the oxides, but gives no separate first peak in the hydroxide. The heights weren't checked, and we found no measured spectrum of a film like these or of a defect.", "series": "O K edges: added H atoms in amorphous InGaZnO₄ of low density (5.53 g/cm³)", "cell": {"name": "cell 2, site 116", "atoms_with_no_defect": "In24 Ga24 Zn24 O96", "side_Å": 12.94, "film's_density_g/cm³": 5.53}, "charge": "+1", "hydrogen_is": "a hydroxyl", "atoms_within_4_Å_of_the_defect_or_described_below,_by_their_numbers_in_this_cell,_xyz_in_Å": "H 168: 0.00 0.00 0.00; O 148: -0.67 0.52 -0.46; Zn 48: 0.11 0.48 -2.35; O 144: 2.21 0.12 -1.07; O 103: 1.29 1.90 1.01; Ga 44: -2.56 0.13 0.01; Ga 25: -0.50 2.48 0.67; O 116: 1.98 -1.42 1.77; O 146: -2.12 1.76 1.36; In 19: 2.95 0.42 1.01; O 84: -0.45 -1.35 -2.87; Zn 64: 0.94 -2.82 1.23; O 87: -2.88 -1.40 -1.04; O 164: -2.99 -0.72 1.59; Zn 49: -2.12 0.55 2.98; Zn 68: 2.70 1.95 -1.61; O 72: 1.19 2.08 -2.87; O 120: -1.06 3.50 -0.79; O 101: -3.35 1.37 -1.10; Zn 69: 1.17 2.14 2.94; O 82: -0.17 -3.82 0.19; Ga 36: 2.96 -0.94 -2.41", "O": "atom 148", "is": "a hydroxyl's O", "neighbours_(and_how_many_O_each_metal_has)": "Ga at 1.98 Å (5 O), Zn at 2.04 Å (5 O), Ga at 2.26 Å (5 O); H at 0.967 Å", "from_the_defect_Å": 0.97, "in_the_perfect_film": "Ga at 1.87 Å (5 O), Zn at 1.92 Å (5 O), Ga at 1.93 Å (5 O)", "moved_from_there_Å": 0.13, "initial-state_shift_in_r²SCAN_eV": 1.04, "of_which_the_change_from_the_perfect_film_eV": 1.81, "absorption_in_the_perfect_film": {"cross-section_in_Mb_at_every_0.5_eV_from_528_eV": {"r²SCAN, whole hole": "0.00 0.00 0.00 0.00 0.00 0.01 0.04 0.10 0.17 0.27 0.43 0.65 0.90 1.02 0.91 0.76 0.64 0.62 0.73 0.94 1.05 1.03 1.02 0.95 0.76 0.64 0.57 0.49 0.40 0.33 0.28 0.26 0.26 0.28 0.33 0.36 0.36 0.34 0.33 0.33 0.32", "r²SCAN, half a hole": "0.00 0.00 0.00 0.00 0.02 0.04 0.08 0.13 0.18 0.26 0.36 0.52 0.72 0.89 0.88 0.75 0.66 0.66 0.82 1.05 1.15 1.14 1.18 1.17 1.08 0.99 0.90 0.74 0.58 0.44 0.37 0.33 0.33 0.38 0.42 0.43 0.41 0.40 0.40 0.37 0.34", "LAK, whole hole": "0.00 0.00 0.00 0.00 0.00 0.02 0.05 0.11 0.19 0.30 0.45 0.66 0.87 0.98 0.90 0.75 0.62 0.61 0.75 0.93 1.00 0.98 0.95 0.87 0.71 0.61 0.55 0.48 0.39 0.33 0.29 0.26 0.26 0.28 0.33 0.36 0.35 0.33 0.32 0.32 0.30"}, "peaks_in_eV_(and_Mb)": {"r²SCAN, whole hole": "534.4 (1.02), 538.1 (1.05), 545.7 (0.36)", "r²SCAN, half a hole": "534.7 (0.91), 539.2 (1.19), 545.3 (0.43)", "LAK, whole hole": "534.5 (0.98), 538.0 (1.00), 545.6 (0.36)"}, "edge_eV": {"r²SCAN, whole hole": 532.39, "r²SCAN, half a hole": 532.44, "LAK, whole hole": 532.31}, "mean_energy_eV": {"r²SCAN, whole hole": 538.73, "r²SCAN, half a hole": 539.17, "LAK, whole hole": 538.67}}, "absorption_with_the_defect": {"cross-section_in_Mb_at_every_0.5_eV_from_528_eV": {"r²SCAN, whole hole": "0.00 0.00 0.00 0.00 0.00 0.00 0.00 0.00 0.00 0.02 0.09 0.24 0.46 0.68 0.89 1.01 1.09 1.25 1.30 1.15 0.95 0.83 0.77 0.77 0.85 0.88 0.80 0.76 0.69 0.56 0.46 0.40 0.35 0.33 0.36 0.39 0.38 0.37 0.37 0.36 0.34", "r²SCAN, half a hole": "0.00 0.00 0.00 0.00 0.00 0.00 0.00 0.00 0.01 0.02 0.05 0.12 0.20 0.33 0.54 0.73 0.80 0.94 1.09 1.10 1.06 1.10 1.13 1.16 1.14 1.04 1.02 1.06 0.97 0.80 0.68 0.58 0.47 0.44 0.45 0.46 0.46 0.47 0.48 0.45 0.40", "LAK, whole hole": "0.00 0.00 0.00 0.00 0.00 0.00 0.00 0.00 0.01 0.05 0.18 0.38 0.57 0.68 0.79 0.89 1.00 1.19 1.30 1.16 0.92 0.79 0.73 0.72 0.81 0.85 0.77 0.70 0.66 0.57 0.46 0.40 0.37 0.34 0.37 0.40 0.38 0.35 0.34 0.34 0.33"}, "peaks_in_eV_(and_Mb)": {"r²SCAN, whole hole": "536.8 (1.31), 540.3 (0.88), 545.7 (0.39)", "r²SCAN, half a hole": "537.2 (1.11), 539.7 (1.16), 541.5 (1.06), 546.9 (0.48)", "LAK, whole hole": "537.0 (1.30), 540.4 (0.86), 545.6 (0.40)"}, "edge_eV": {"r²SCAN, whole hole": 533.54, "r²SCAN, half a hole": 534.21, "LAK, whole hole": 533.2}, "mean_energy_eV": {"r²SCAN, whole hole": 539.43, "r²SCAN, half a hole": 540.26, "LAK, whole hole": 539.37}}, "change_from_the_perfect_film_eV": {"edge": {"r²SCAN, whole hole": 1.14, "r²SCAN, half a hole": 1.77, "LAK, whole hole": 0.89}, "mean energy": {"r²SCAN, whole hole": 0.7, "r²SCAN, half a hole": 1.1, "LAK, whole hole": 0.69}}, "run_times": ["r²SCAN ground state, with core levels and field gradients, in VASP, 2 runs (168 to 169 atoms): 448 to 1,280 s each on 16 vCPUs (Intel Xeon).", "r²SCAN single point with a core hole, and its absorption at that density, in VASP, 2 runs (168 to 169 atoms): 1,369 to 4,366 s each on 16 vCPUs (Intel Xeon).", "r²SCAN single point with half a core hole, and its absorption at that density, in VASP, 2 runs (168 to 169 atoms): 1,660 to 2,734 s each on 16 vCPUs (AMD EPYC).", "LAK single point with a core hole, and its absorption at that density, in VASP, 2 runs (168 to 169 atoms): 1,717 to 2,036 s each on 16 vCPUs (AMD EPYC, Intel Xeon).", "LAK ground state, with core levels and field gradients, in VASP, 2 runs (168 to 169 atoms): 743 to 1,069 s each on 16 vCPUs (Intel Xeon)."]}